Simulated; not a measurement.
{"series": "Si–Si + NH₃ → Si–NH₂ + H–Si, at the vacancy that O99 leaves in a stack of HfO₂/SiO₂ on Si(001), and in stacks of the same bonding, by the channel's share of Ge", "what_changes": "the channel's share of Ge", "about": "These values are gathered from the members' own records, and the series may have further members that aren't given here. A pair of members is compared in the methods that have both. The methods disagree on it if two put it in opposite orders, each by more than any stated margin, and it's otherwise too close to tell if one is within that margin. Signs are counted likewise. A percentage is null where the mean size is within the margin. Agreement between methods doesn't show that they're right.", "quantities": [{"quantity": "the barrier from the start, in eV", "methods_and_checks": ["Plane-wave PAW DFT, with waves that fade out about a cutoff of 510 eV and end at 561, the one k-point (¼, ¼, ¼) and 0.01 eV of Gaussian smearing. A learned potential proposed each route, and r²SCAN and HSE06 each relaxed its ends and its elastic band, unless a member's note says otherwise. The other hybrids are single points on HSE06's path, and the other functionals on r²SCAN's. Each member has its own lowest route, so the partner atoms can differ, as well as what the series changes. A route has a start and an end. Each is this route's own local minimum, with the reactants or the products side by side, and their lowest form can lie well under it. A site alone was relaxed once from the clean stack's structure, with no search for lower forms. Against 10 measured activation energies of H₂'s reaction with dangling bonds and of the H's loss, with zero-point terms, HSE06 was 0.35 eV off on average (16% of their size). That missed our marks, but beat predicting no change between like cases. The others' mean misses were: HISS 0.36 eV (17%), r²SCAN 0.39 eV (18%). At the Si and Ge of a channel, its barriers counted from H₂ in the gas were on average 0.33 eV too low (21%), and its energies to free an H atom 0.48 eV too high (18%). Some of the measured barriers count from H₂ dissolved in the oxide, which could move that first error by 0.1 eV (6%) either way. Those are all in Si, SiGe, SiC or SiO₂, and no other material's, passivant's or step's energy was checked."], "members": [{"member": "0%: a vacancy of O, with Si", "note": "In HSE06 the molecule starts bonded to Hf140, 1.68 eV under the separated parts, so the barrier from the start includes freeing it from there.", "HSE06": 3.88, "HISS": 4.09, "r²SCAN": 3.81, "r²SCAN+rVV10": 3.82, "RPBE": 3.82}, {"member": "25%: a vacancy of O, with Si₀.₇₅Ge₀.₂₅", "note": "In HSE06 the molecule starts bonded to Hf140, 1.68 eV under the separated parts, so the barrier from the start includes freeing it from there.", "HSE06": 3.82, "HISS": 4.03, "r²SCAN": 3.75, "r²SCAN+rVV10": 3.76, "RPBE": 3.77}], "agreement": {"margin": 0.05, "all methods": {"on_each_member's_sign": {"agree": 2, "disagree": 0}, "on_each_pair's_order": {"agree": 0, "disagree": 0, "too_close_to_tell": 1}}, "HISS against HSE06": {"on_each_member's_sign": {"agree": 2, "disagree": 0}, "on_each_pair's_order": {"agree": 1, "disagree": 0}, "mean_difference": 0.21, "mean_absolute_difference_as_percent_of_the_mean_size": 5.5, "mean_absolute_difference_in_changes_between_members_as_percent_of_their_mean_size": 0.0}, "r²SCAN against HSE06": {"on_each_member's_sign": {"agree": 2, "disagree": 0}, "on_each_pair's_order": {"agree": 1, "disagree": 0}, "mean_difference": -0.07, "mean_absolute_difference_as_percent_of_the_mean_size": 1.8, "mean_absolute_difference_in_changes_between_members_as_percent_of_their_mean_size": 0.0}, "r²SCAN+rVV10 against HSE06": {"on_each_member's_sign": {"agree": 2, "disagree": 0}, "on_each_pair's_order": {"agree": 1, "disagree": 0}, "mean_difference": -0.06, "mean_absolute_difference_as_percent_of_the_mean_size": 1.6, "mean_absolute_difference_in_changes_between_members_as_percent_of_their_mean_size": 0.0}, "RPBE against HSE06": {"on_each_member's_sign": {"agree": 2, "disagree": 0}, "on_each_pair's_order": {"agree": 0, "disagree": 0, "too_close_to_tell": 1}, "mean_difference": -0.055, "mean_absolute_difference_as_percent_of_the_mean_size": 1.4, "mean_absolute_difference_in_changes_between_members_as_percent_of_their_mean_size": 16.7}}}, {"quantity": "the reverse barrier, in eV", "methods_and_checks": ["Plane-wave PAW DFT, with waves that fade out about a cutoff of 510 eV and end at 561, the one k-point (¼, ¼, ¼) and 0.01 eV of Gaussian smearing. A learned potential proposed each route, and r²SCAN and HSE06 each relaxed its ends and its elastic band, unless a member's note says otherwise. The other hybrids are single points on HSE06's path, and the other functionals on r²SCAN's. Each member has its own lowest route, so the partner atoms can differ, as well as what the series changes. A route has a start and an end. Each is this route's own local minimum, with the reactants or the products side by side, and their lowest form can lie well under it. A site alone was relaxed once from the clean stack's structure, with no search for lower forms. Against 10 measured activation energies of H₂'s reaction with dangling bonds and of the H's loss, with zero-point terms, HSE06 was 0.35 eV off on average (16% of their size). That missed our marks, but beat predicting no change between like cases. The others' mean misses were: HISS 0.36 eV (17%), r²SCAN 0.39 eV (18%). At the Si and Ge of a channel, its barriers counted from H₂ in the gas were on average 0.33 eV too low (21%), and its energies to free an H atom 0.48 eV too high (18%). Some of the measured barriers count from H₂ dissolved in the oxide, which could move that first error by 0.1 eV (6%) either way. Those are all in Si, SiGe, SiC or SiO₂, and no other material's, passivant's or step's energy was checked."], "members": [{"member": "0%: a vacancy of O, with Si", "note": "In HSE06 the molecule starts bonded to Hf140, 1.68 eV under the separated parts, so the barrier from the start includes freeing it from there.", "HSE06": 1.34, "HISS": 1.53, "r²SCAN": 1.34, "r²SCAN+rVV10": 1.33, "RPBE": 1.2}, {"member": "25%: a vacancy of O, with Si₀.₇₅Ge₀.₂₅", "note": "In HSE06 the molecule starts bonded to Hf140, 1.68 eV under the separated parts, so the barrier from the start includes freeing it from there.", "HSE06": 1.36, "HISS": 1.55, "r²SCAN": 1.35, "r²SCAN+rVV10": 1.34, "RPBE": 1.23}], "agreement": {"margin": 0.05, "all methods": {"on_each_member's_sign": {"agree": 2, "disagree": 0}, "on_each_pair's_order": {"agree": 0, "disagree": 0, "too_close_to_tell": 1}}, "HISS against HSE06": {"on_each_member's_sign": {"agree": 2, "disagree": 0}, "on_each_pair's_order": {"agree": 0, "disagree": 0, "too_close_to_tell": 1}, "mean_difference": 0.19, "mean_absolute_difference_as_percent_of_the_mean_size": 14.1, "mean_absolute_difference_in_changes_between_members_as_percent_of_their_mean_size": null}, "r²SCAN against HSE06": {"on_each_member's_sign": {"agree": 2, "disagree": 0}, "on_each_pair's_order": {"agree": 0, "disagree": 0, "too_close_to_tell": 1}, "mean_difference": -0.005, "mean_absolute_difference_as_percent_of_the_mean_size": 0.4, "mean_absolute_difference_in_changes_between_members_as_percent_of_their_mean_size": null}, "r²SCAN+rVV10 against HSE06": {"on_each_member's_sign": {"agree": 2, "disagree": 0}, "on_each_pair's_order": {"agree": 0, "disagree": 0, "too_close_to_tell": 1}, "mean_difference": -0.015, "mean_absolute_difference_as_percent_of_the_mean_size": 1.1, "mean_absolute_difference_in_changes_between_members_as_percent_of_their_mean_size": null}, "RPBE against HSE06": {"on_each_member's_sign": {"agree": 2, "disagree": 0}, "on_each_pair's_order": {"agree": 0, "disagree": 0, "too_close_to_tell": 1}, "mean_difference": -0.135, "mean_absolute_difference_as_percent_of_the_mean_size": 10.0, "mean_absolute_difference_in_changes_between_members_as_percent_of_their_mean_size": null}}}, {"quantity": "the reaction energy, in eV", "methods_and_checks": ["Plane-wave PAW DFT, with waves that fade out about a cutoff of 510 eV and end at 561, the one k-point (¼, ¼, ¼) and 0.01 eV of Gaussian smearing. A learned potential proposed each route, and r²SCAN and HSE06 each relaxed its ends and its elastic band, unless a member's note says otherwise. The other hybrids are single points on HSE06's path, and the other functionals on r²SCAN's. Each member has its own lowest route, so the partner atoms can differ, as well as what the series changes. A route has a start and an end. Each is this route's own local minimum, with the reactants or the products side by side, and their lowest form can lie well under it. A site alone was relaxed once from the clean stack's structure, with no search for lower forms. Against 10 measured activation energies of H₂'s reaction with dangling bonds and of the H's loss, with zero-point terms, HSE06 was 0.35 eV off on average (16% of their size). That missed our marks, but beat predicting no change between like cases. The others' mean misses were: HISS 0.36 eV (17%), r²SCAN 0.39 eV (18%). At the Si and Ge of a channel, its barriers counted from H₂ in the gas were on average 0.33 eV too low (21%), and its energies to free an H atom 0.48 eV too high (18%). Some of the measured barriers count from H₂ dissolved in the oxide, which could move that first error by 0.1 eV (6%) either way. Those are all in Si, SiGe, SiC or SiO₂, and no other material's, passivant's or step's energy was checked."], "members": [{"member": "0%: a vacancy of O, with Si", "note": "In HSE06 the molecule starts bonded to Hf140, 1.68 eV under the separated parts, so the barrier from the start includes freeing it from there.", "HSE06": 2.53, "HISS": 2.56, "r²SCAN": 2.47, "r²SCAN+rVV10": 2.49, "RPBE": 2.62}, {"member": "25%: a vacancy of O, with Si₀.₇₅Ge₀.₂₅", "note": "In HSE06 the molecule starts bonded to Hf140, 1.68 eV under the separated parts, so the barrier from the start includes freeing it from there.", "HSE06": 2.46, "HISS": 2.48, "r²SCAN": 2.4, "r²SCAN+rVV10": 2.42, "RPBE": 2.55}], "agreement": {"margin": 0.05, "all methods": {"on_each_member's_sign": {"agree": 2, "disagree": 0}, "on_each_pair's_order": {"agree": 1, "disagree": 0}}, "HISS against HSE06": {"on_each_member's_sign": {"agree": 2, "disagree": 0}, "on_each_pair's_order": {"agree": 1, "disagree": 0}, "mean_difference": 0.025, "mean_absolute_difference_as_percent_of_the_mean_size": 1.0, "mean_absolute_difference_in_changes_between_members_as_percent_of_their_mean_size": 14.3}, "r²SCAN against HSE06": {"on_each_member's_sign": {"agree": 2, "disagree": 0}, "on_each_pair's_order": {"agree": 1, "disagree": 0}, "mean_difference": -0.06, "mean_absolute_difference_as_percent_of_the_mean_size": 2.4, "mean_absolute_difference_in_changes_between_members_as_percent_of_their_mean_size": 0.0}, "r²SCAN+rVV10 against HSE06": {"on_each_member's_sign": {"agree": 2, "disagree": 0}, "on_each_pair's_order": {"agree": 1, "disagree": 0}, "mean_difference": -0.04, "mean_absolute_difference_as_percent_of_the_mean_size": 1.6, "mean_absolute_difference_in_changes_between_members_as_percent_of_their_mean_size": 0.0}, "RPBE against HSE06": {"on_each_member's_sign": {"agree": 2, "disagree": 0}, "on_each_pair's_order": {"agree": 1, "disagree": 0}, "mean_difference": 0.09, "mean_absolute_difference_as_percent_of_the_mean_size": 3.6, "mean_absolute_difference_in_changes_between_members_as_percent_of_their_mean_size": 0.0}}}, {"quantity": "the top's height over the separated reactants, with the site neutral, any molecule in the gas and any carrier at the band edge of the material that each member names, in eV", "methods_and_checks": ["Plane-wave PAW DFT, with waves that fade out about a cutoff of 510 eV and end at 561, the one k-point (¼, ¼, ¼) and 0.01 eV of Gaussian smearing. A learned potential proposed each route, and r²SCAN and HSE06 each relaxed its ends and its elastic band, unless a member's note says otherwise. The other hybrids are single points on HSE06's path, and the other functionals on r²SCAN's. Each member has its own lowest route, so the partner atoms can differ, as well as what the series changes. A route has a start and an end. Each is this route's own local minimum, with the reactants or the products side by side, and their lowest form can lie well under it. A site alone was relaxed once from the clean stack's structure, with no search for lower forms. Against 10 measured activation energies of H₂'s reaction with dangling bonds and of the H's loss, with zero-point terms, HSE06 was 0.35 eV off on average (16% of their size). That missed our marks, but beat predicting no change between like cases. The others' mean misses were: HISS 0.36 eV (17%), r²SCAN 0.39 eV (18%). At the Si and Ge of a channel, its barriers counted from H₂ in the gas were on average 0.33 eV too low (21%), and its energies to free an H atom 0.48 eV too high (18%). Some of the measured barriers count from H₂ dissolved in the oxide, which could move that first error by 0.1 eV (6%) either way. Those are all in Si, SiGe, SiC or SiO₂, and no other material's, passivant's or step's energy was checked."], "members": [{"member": "0%: a vacancy of O, with Si", "note": "In HSE06 the molecule starts bonded to Hf140, 1.68 eV under the separated parts, so the barrier from the start includes freeing it from there.", "HSE06": 2.19, "HISS": 2.29, "r²SCAN": 1.93, "r²SCAN+rVV10": 1.7, "RPBE": 2.58}, {"member": "25%: a vacancy of O, with Si₀.₇₅Ge₀.₂₅", "note": "In HSE06 the molecule starts bonded to Hf140, 1.68 eV under the separated parts, so the barrier from the start includes freeing it from there.", "HSE06": 2.14, "HISS": 2.23, "r²SCAN": 1.88, "r²SCAN+rVV10": 1.64, "RPBE": 2.53}], "agreement": {"margin": 0.05, "all methods": {"on_each_member's_sign": {"agree": 2, "disagree": 0}, "on_each_pair's_order": {"agree": 0, "disagree": 0, "too_close_to_tell": 1}}, "HISS against HSE06": {"on_each_member's_sign": {"agree": 2, "disagree": 0}, "on_each_pair's_order": {"agree": 0, "disagree": 0, "too_close_to_tell": 1}, "mean_difference": 0.095, "mean_absolute_difference_as_percent_of_the_mean_size": 4.4, "mean_absolute_difference_in_changes_between_members_as_percent_of_their_mean_size": null}, "r²SCAN against HSE06": {"on_each_member's_sign": {"agree": 2, "disagree": 0}, "on_each_pair's_order": {"agree": 0, "disagree": 0, "too_close_to_tell": 1}, "mean_difference": -0.26, "mean_absolute_difference_as_percent_of_the_mean_size": 12.0, "mean_absolute_difference_in_changes_between_members_as_percent_of_their_mean_size": null}, "r²SCAN+rVV10 against HSE06": {"on_each_member's_sign": {"agree": 2, "disagree": 0}, "on_each_pair's_order": {"agree": 0, "disagree": 0, "too_close_to_tell": 1}, "mean_difference": -0.495, "mean_absolute_difference_as_percent_of_the_mean_size": 22.9, "mean_absolute_difference_in_changes_between_members_as_percent_of_their_mean_size": null}, "RPBE against HSE06": {"on_each_member's_sign": {"agree": 2, "disagree": 0}, "on_each_pair's_order": {"agree": 0, "disagree": 0, "too_close_to_tell": 1}, "mean_difference": 0.39, "mean_absolute_difference_as_percent_of_the_mean_size": 18.0, "mean_absolute_difference_in_changes_between_members_as_percent_of_their_mean_size": null}}}]}